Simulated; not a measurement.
{"material": "perovskite CaTiO₃ with 1 Na for Ca and 1 Ta for Ti in 8 formula units, with its cations in a quasi-random order, stress-free", "wanted": "its permittivity, soft modes and gap, as a capacitor's dielectric", "series": ["perovskite ATiO₃ with 1 Na for A and 1 Ta for Ti in 8 formula units, with its cations in a quasi-random order, stress-free: A changes", "perovskite CaTiO₃ with 1 M for Ca and 1 Ta for Ti in 8 formula units, with its cations in a quasi-random order, stress-free: M changes", "perovskite CaTiO₃ with n times 1 Na for Ca and 1 Ta for Ti, with its cations in a quasi-random order, stress-free: the share changes", "perovskite CaTiO₃ with 1 Na for Ca and 1 M for Ti in 8 formula units, with its cations in a quasi-random order, stress-free: M changes", "perovskite CaTiO₃ with 1 Na for Ca in 8 formula units, made neutral, with its cations in a quasi-random order, stress-free: what makes it neutral changes"], "method": "Plane-wave PAW DFT in VASP 6.6.1 (a patched build, r10), at 0 K and without spin, in a neutral periodic cell, Ca₇NaTi₇TaO₂₄. It has a cutoff of 600 eV, mostly the GW potentials, a correction for Pulay stress, and 8 k-points, moved a quarter of a step off Γ. Its cations' order is the one in that cell whose pair correlations are nearest to a random alloy's. The learned potential PET-MAD searched for distortions from 34 shaken starts, and PBEsol relaxed its lowest 3 minima and went on from the lowest. Each functional relaxed the atoms and the lattice itself, and went on downhill wherever a vibration at Γ was unstable, alone or with a strain, whose stiffness was taken from the learned potential. So only distortions with this cell's period were tried. Force constants are by central differences: along all 117 directions in PBEsol, and along the soft and polar ones (26 in r²SCAN+rVV10 and 26 in the LDA) in the others, with PBEsol's between the rest. Optical permittivities and Born charges are by perturbation theory, which VASP doesn't have for meta-GGAs. So each permittivity that is labelled r²SCAN+rVV10 has that functional's structure and forces, but PBEsol's optical part and Born charges on that structure. For fields of 1 MV/cm, the atoms are relaxed at fixed strain under the field's forces on their zero-field Born charges, with the symmetry that the field leaves. Gaps are on a finer mesh through Γ. A hybrid's is for the r²SCAN+rVV10 structure, as PBEsol's gap there plus the hybrid's change from it on a coarse mesh. The dielectric-dependent hybrid is PBE0 with its share of exact exchange set to 1 over PBEsol's mean optical permittivity there. In r²SCAN+rVV10 the force on an atom of Na has a numerical ripple as it crosses the real-space grid. That was measured by sliding the whole crystal rigidly, at one k-point, and taken off the force constants, though some of it remains in the structure and in the values in a field. ", "definitions": "Permittivities are relative and at fixed strain, for one domain with classical ions at 0 K, and have no part from moving walls, hopping defects or carriers. a, b and c are the conventional axes of the ideal perovskite structure, as this cell deforms them. Where it shears them, values along a, b and c are along the three perpendicular directions that lie nearest to them. A mean is a third of the trace. A numerical range is for every force constant being 0.1 eV/Å² stiffer or softer, and a permittivity is given as over a value where a direction that carries a dipole is too flat to resolve. The permittivity between two fields is the change in electric displacement over the change in field, each applied to the relaxed cell. An axis's soft mode is the lowest transverse vibration that gives at least a tenth of the ions' permittivity along it, or else the one that gives most. Where several give about a tenth, a slight change in the forces can change which that is. A negative frequency is an imaginary one. A polar distortion is one that allows a polarisation which the ions on their ideal sites wouldn't, and may be only a dopant's off-centring. Shifts are from the nearest ideal sites, less the anions' mean shift. Their polarisation has no part from the electrons, and includes that of the atoms that move around a dopant or vacancy, which isn't ferroelectricity. Space groups hold within 0.012 Å, and coordinations are Hoppe's effective ones. A cell's framework is the bonds of the cations on Ti's sites, up to 1.3 times each one's mean length. The cell counts as its phase while it keeps most of the ideal framework's bonds, gains few others, and keeps roughly its shape, so it may be tilted, distorted, or rebuilt around a dopant.", "known_errors": ["Against measurements, where the first method is judged by marks that were set beforehand. In these checks alone, a cell with any polar distortion counts as having a 1/ε of 0, since none of the measured crystals is ferroelectric.", "1/ε of titanates and KTaO₃ at room temperature, in r²SCAN+rVV10, PBEsol and the LDA: 5 values are off by a mean 46%, 61% and 32%, or with signs −43%, −61% and −12% (mark 20%). That misses. Scored again afterwards, with each polar cell's own permittivity: 5 values are off by a mean 36%, 42% and 32%, or with signs −33%, −41% and −12%.", "1/ε of rutile, titanates and BaZrO₃ under 50 K, in r²SCAN+rVV10, PBEsol and the LDA: 6 values are off by a mean 32%, 49% and 31%, or with signs −27%, −49% and −2.7% (mark 20%). That misses.", "1/ε between undoped oxides or their axes, in r²SCAN+rVV10, PBEsol and the LDA: 20 changes are off by 23%, 24% and 26% of their mean size (mark 50%); the sign is right in 20, 20 and 20 of 20 (mark 80%). That passes. Scored again afterwards, with each polar cell's own permittivity: 20 changes are off by 24%, 26% and 26% of their mean size; the sign is right in 20, 19 and 20 of 20.", "1/ε with doping or alloying, in rutile, perovskites and MgO, where Al in rutile has only a sign, in r²SCAN+rVV10, PBEsol and the LDA: 7 changes are off by 132%, 122% and 136% of their mean size (mark 50%); the sign is right in 8, 5 and 7 of 10 (mark 80%). That misses. Scored again afterwards, with each polar cell's own permittivity: 7 changes are off by 62%, 72% and 63% of their mean size; the sign is right in 8, 6 and 7 of 10.", "Whether a crystal, alloy or strained film is ferroelectric when cold, in r²SCAN+rVV10, PBEsol and the LDA: it's right in 17, 15 and 17 of 19 (mark 80%). That passes.", "SrTiO₃'s permittivity between ±1 MV/cm at room temperature, from a fit that is probably extrapolated, and which of two directions in rutile a field lowers more, in r²SCAN+rVV10, PBEsol and the LDA: 1 value is off by 39%, 54% and 17%, or with signs 39%, 54% and 17% (mark 30%); the sign is right in 1, 1 and 1 of 1 (mark 100%). That misses.", "Undoped oxides' soft modes at room temperature, in r²SCAN+rVV10, PBEsol and the LDA: 11 values are off by a mean 17%, 27% and 15%, or with signs −14%, −27% and −9% (mark 15%). That misses.", "Undoped oxides' lattice constants at room temperature, in r²SCAN+rVV10, PBEsol and the LDA: 12 values are off by a mean 0.2%, 0.3% and 1.2%, or with signs −0.2%, −0.3% and −1.2% (mark 0.5%). That passes.", "Undoped oxides' optical permittivity, which for the first method is PBEsol's on its structure, in r²SCAN+rVV10, PBEsol and the LDA: 7 values are off by a mean 15%, 16% and 15%, or with signs 15%, 16% and 15% (mark 10%). That misses.", "Undoped oxides' gaps, mostly optical ones, in HSE06, the dielectric-dependent hybrid, r²SCAN+rVV10, PBEsol and the LDA: 18 values are off by a mean 8%, 6%, 29%, 42% and 40%, or with signs −2.6%, 3.0%, −29%, −42% and −40% (mark 10%); 11 changes are off by 38%, 20%, 38%, 48% and 43% of their mean size (mark 50%); the sign is right in 10, 11, 10, 9 and 10 of 11 (mark 80%). That passes.", "Undoped CaTiO₃'s permittivity in r²SCAN+rVV10 is about 290 to 590 along its axes, against a measured 170 at room temperature (quoted by Železný and others).", "A ferroelectric cell's permittivity is that of one frozen domain. So a dopant or strain that makes it more polar can lower it here, and yet raise it at room temperature, by bringing the Curie point nearer. No such permittivity has a check against measurements.", "A finer k-mesh moved a soft mode's force constant by up to 0.1 eV/Å² in rutile, anatase and SrTiO₃, which is about 3% of a permittivity of 100, and 30% of one of 1,000. Equivalent axes can differ by as much. Four cases were repeated whole on finer meshes, which moved their gaps by under 1%.", "In the first 63 repeats in Quantum ESPRESSO, with other potentials, PBEsol's 1/ε differed by a median 3%. Soft crystals differed more: KTaO₃'s permittivity was about 330 here and 2,500 there, and BaO's 109 and 75.", "A doped cell is one arrangement, and not an average over them. So the arrangement, and the cell's shape, can decide the sign of a change, and of a trend with the share.", "The learned potential slightly favours polar forms. Of the first 135 cells that were searched again from another seed, two ended lower, by 1 and 4 meV per formula unit. "], "doubts": ["Some of these results are doubtful; see the notes after them."], "mean_static_permittivity": {"LDA": 159}, "optical_permittivity_along_a_b_c": {"PBEsol": [5.9, 6.02, 5.99], "LDA": [6.08, 6.12, 6.07]}, "along c (the most polarisable axis in PBEsol)": {"static_permittivity's_numerical_range": {"PBEsol": [367, 620], "LDA": [215, 279]}, "permittivity_between_fields_of_±1_MV_per_cm": {"PBEsol": 165, "LDA": 132}, "polarisation_gained_in_each_field_uC_per_cm2": {"PBEsol": [11.49, 17.5], "LDA": [11.43, 11.82]}, "energy_stored_in_each_field_J_per_cm3": {"PBEsol": [4.36, 4.58], "LDA": [4.58, 4.74]}}, "soft_mode_along_a_b_c_per_cm": {"PBEsol": [209, 85, 50], "LDA": [133, 85, 62]}, "its_share_of_the_ions'_permittivity": {"PBEsol": [0.13, 0.3, 0.73], "LDA": [0.16, 0.11, 0.51]}, "the_cell's_lowest_and_highest_optical_vibration_per_cm": {"PBEsol": [50, 845]}, "gap_eV": {"PBEsol": 2.5, "LDA": 2.48, "HSE06": 4.05, "dielectric-dependent hybrid": 4.02}, "dielectric-dependent_hybrid's_share_of_exact_exchange": 0.167, "space_group": {"r²SCAN+rVV10": "P1, with a polar distortion", "PBEsol": "P1, with a polar distortion", "LDA": "P1, with a polar distortion"}, "a_b_c_A": {"PBEsol": [3.829, 3.809, 3.815], "LDA": [3.785, 3.771, 3.781]}, "angles_deg": {"PBEsol": [90.0, 91.1, 90.0], "LDA": [90.0, 91.2, 90.0]}, "volume_per_formula_unit_A3": {"PBEsol": 55.65, "LDA": 53.96}, "mean_polar_shift_of_Ti_along_a_b_c_A": {"PBEsol": [-0.076, 0.018, 0.016], "LDA": [-0.052, 0.007, 0.003]}, "polarisation_of_the_ions'_shifts_by_formal_charges_uC_per_cm2": {"LDA": 8.7}, "mean_angle_at_the_anions_that_join_octahedra_deg": {"PBEsol": 153.7, "LDA": 153.0}, "changes": {"from": "perovskite CaTiO₃, stress-free", "1000 over the mean static permittivity": {"PBEsol": 4.0, "LDA": 1.1, "methods_agree_on_the_sign": "yes", "note": "In PBEsol this change is only an estimate, since a direction in the cell that it's compared with is too flat to resolve. With a force constant of 0.02 eV/Å² there, 1000 over that cell's permittivity is 0.2, but it could be from 0 to 0.9."}, "the permittivity between fields of ±1 MV/cm along the most polarisable axis": {"PBEsol": -43.0, "LDA": -17.0, "methods_agree_on_the_sign": "yes"}, "the gap, in eV": {"PBEsol": 0.07, "LDA": 0.06, "HSE06": 0.08, "dielectric-dependent hybrid": 0.16, "methods_agree_on_the_sign": "yes"}}, "notes_on_the_results": {"doubts": ["In r²SCAN+rVV10 and PBEsol a vibration that carries a dipole is so soft that the static permittivity along c (the most polarisable axis in PBEsol) is uncertain by more than 20%.", "In PBEsol a field of 1 MV/cm seems to switch the cell to another polarisation or form, which may even lie slightly lower, so the permittivity between the fields includes that jump, and may not be reversible.", "In r²SCAN+rVV10, PBEsol and the LDA the cell is polar, so its permittivity may be a frozen ferroelectric's, and far from that at room temperature."]}, "run_times": ["a search with the learned potential PET-MAD, 3 runs (20 to 40 atoms): 93 to 246 s each on 16 vCPUs (AMD EPYC).", "PBEsol relaxation in VASP, 4 runs (40 atoms): 318 to 492 s each on 32 vCPUs (AMD EPYC).", "PBEsol forces on displaced atoms in VASP, 13 runs (40 atoms): 1,078 to 2,271 s each on 32 vCPUs (AMD EPYC, Intel Xeon).", "r²SCAN+rVV10 relaxation in VASP (40 atoms): 1,209 s on 32 vCPUs (AMD EPYC).", "PBEsol permittivity and Born charges by perturbation theory in VASP, 2 runs (40 atoms): 2,325 to 2,462 s each on 32 vCPUs (Intel Xeon).", "r²SCAN+rVV10 forces on displaced atoms in VASP, 12 runs (40 atoms): 711 to 1,378 s each on 32 vCPUs (AMD EPYC, Intel Xeon).", "r²SCAN+rVV10 forces on a crystal that slides across the grid in VASP, 4 runs (20 to 40 atoms): 260 to 1,972 s each on 16 vCPUs (AMD EPYC, Intel Xeon).", "r²SCAN+rVV10 relaxation under constant forces in VASP, 5 runs (40 atoms): 1,059 to 1,657 s each on 32 vCPUs (AMD EPYC, Intel Xeon).", "r²SCAN+rVV10 levels on a fine mesh in VASP (40 atoms): 569 s on 32 vCPUs (Intel Xeon).", "PBEsol relaxation under constant forces in VASP, 2 runs (40 atoms): 751 to 760 s each on 32 vCPUs (AMD EPYC).", "PBEsol levels on a fine mesh in VASP, 2 runs (40 atoms): 311 to 377 s each on 32 vCPUs (Intel Xeon).", "LDA relaxation in VASP (40 atoms): 898 s on 32 vCPUs (AMD EPYC).", "LDA forces on displaced atoms in VASP, 5 runs (40 atoms): 211 to 1,214 s each on 32 vCPUs (AMD EPYC, Intel Xeon).", "LDA permittivity and Born charges by perturbation theory in VASP (40 atoms): 1,811 s on 32 vCPUs (Intel Xeon).", "LDA relaxation under constant forces in VASP, 2 runs (40 atoms): 383 to 506 s each on 32 vCPUs (AMD EPYC, Intel Xeon).", "LDA levels on a fine mesh in VASP (40 atoms): 406 s on 32 vCPUs (AMD EPYC).", "HSE06 single point in VASP, 3 runs (20 to 40 atoms): 455 to 2,034 s each on 32 vCPUs (AMD EPYC, Intel Xeon).", "dielectric-dependent hybrid single point in VASP (40 atoms): 1,189 s on 32 vCPUs (Intel Xeon).", "PBEsol relaxation in VASP, 5 runs (20 atoms): 74 to 219 s each on 16 vCPUs (AMD EPYC, Intel Xeon).", "PBEsol forces on displaced atoms in VASP, 4 runs (20 atoms): 404 to 636 s each on 16 vCPUs (AMD EPYC, Intel Xeon).", "r²SCAN+rVV10 relaxation in VASP, 2 runs (20 atoms): 630 to 1,005 s each on 16 vCPUs (AMD EPYC).", "PBEsol permittivity and Born charges by perturbation theory in VASP, 2 runs (20 atoms): 524 to 872 s each on 16 vCPUs (AMD EPYC).", "r²SCAN+rVV10 forces on displaced atoms in VASP, 6 runs (20 atoms): 498 to 1,066 s each on 16 vCPUs (AMD EPYC, Intel Xeon).", "LDA relaxation in VASP, 2 runs (20 atoms): 141 to 160 s each on 16 vCPUs (AMD EPYC).", "LDA forces on displaced atoms in VASP, 3 runs (20 atoms): 151 to 623 s each on 16 vCPUs (AMD EPYC).", "PBEsol levels on a fine mesh in VASP, 2 runs (20 atoms): 107 to 158 s each on 16 vCPUs (AMD EPYC, Intel Xeon)."]}